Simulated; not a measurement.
{"material": "A free film of polar orthorhombic (Pca2₁) HfO2 with (001) faces, 6 layers of cations thick, at its crystal's own lattice, with 1 × (O replaced by 2 F) on each face of the cell", "series": ["A free film of polar orthorhombic (Pca2₁) HfO2 with (001) faces, 6 layers of cations thick, at its crystal's own lattice, with both faces ended alike. What changes is the ending.", "A free film of HfO2 with faces that come from the fluorite cube's {100}, 6 layers of cations thick, at its crystal's own lattice, with 1 × (O replaced by 2 F) on each face of the cell. What changes is the phase and its face.", "A free film of a compound in the phase polar orthorhombic (Pca2₁) with (001) faces, 6 layers of cations thick, at its crystal's own lattice, with 1 × (O replaced by 2 F) on each face of the cell. What changes is the compound.", "A free film of polar orthorhombic (Pca2₁) HfO2 with (001) faces, 6 layers of cations thick, at its crystal's own lattice, with n × (O replaced by 2 F) on each face of the cell. What changes is the number n."], "method": "Plane-wave PAW DFT in VASP 6.6.1, with static nuclei and a 600 eV cutoff, on a neutral periodic film of Hf12O22F4 with 14 Å of vacuum and a dipole correction. It was cut from the crystal's r²SCAN+rVV10 structure (indexed on a cell of 5.225, 5.015 and 5.038 Å at 90.0°, 90.0° and 90.0°), with a face of 5.015 × 5.225 Å at 90.0°. Energies are on a 2×2 k-mesh that is shifted off Γ. Levels are on a 2×2 one with Γ, which can miss a band's edge, and so are HSE06's energies, as differences from r²SCAN+rVV10's. One-shot HSE06 is HSE06's energy and levels on r²SCAN+rVV10's orbitals, without self-consistency. There is no vibrational energy, substrate or electrode. The learned potential PET-MAD, with an electrostatic term of ours, relaxed 858 arrangements of a face on 1 cut of the crystal, with the inside held, and then 70 whole films. It also relaxed 1 start made from the forms that like films take at another thickness or strain, in a smaller cell or in a like compound. With steps from PET-MAD, r²SCAN+rVV10 relaxed 8 structures, and this is the lowest. The others ended +0.09, +0.67, +0.93, +1.92, +1.99, +2.05 and +2.05 eV from it. One that only DFT keeps may have little or no barrier against leaving its phase. No larger cell was searched, and no other phase unless this film or a like one fell into it. Every atom was free, with no symmetry. The other functionals' values are single points on that structure and on its crystal's. By our own marks, a film keeps its phase if at most a twentieth of its middle layers' bonds break, as few are new, and as vectors they lie within 0.35 Å of the crystal's on average. A bond that moves by over 1.2 Å counts as broken.", "known_errors": ["We have no measured energy for this sort of ending.", "The crystals' ionisation energies in HSE06, one-shot or self-consistent, against 9 from photoemission on oxides and GaN: 7% off on average (our mark is 10%), and 3 are too large in size; the changes between them are 71% off (mark 50%), and 24 of 27 go the right way. This missed our marks.", "A search with twice the effort, from another seed, found a lower form, by over 0.02 J/m², in 3 of 34 films with an ending or moved ions that keep their phase. The largest gain was 0.09 J/m², or 8% of their mean surface energy.", "The records give the forms so found, but a film with no such start may have missed as much.", "In PBEsol, Quantum ESPRESSO's energies for each area differ from VASP's by 1.1% on average, in 82 of our bare films.", "On average over the 348 of our bare HfO2 films that had both, one-shot HSE06 differs from self-consistent HSE06 by 0.3% in the energy for each area, +0.05 eV (+0.6%) in the ionisation energy and +0.13 eV (+2.5%) in the gap.", "Another code, our DFT code, with its own PAW files, puts the polar, antipolar and tetragonal crystals' r²SCAN+rVV10 energies over the monoclinic's within 2.1 meV per cation of VASP's, and within 3.5%."], "doubts": ["Some of these results are doubtful; see the notes after them."], "thickness_at_the_crystal's_density_nm": 1.51, "r²SCAN+rVV10_phase": "Of the 42 bonds that its middle has as cut, it has broken 16, and it has made 6 new. As vectors they lie 1.16 Å from the crystal's. The coordination there is 6.7. So it has left its phase, as it was cut. Of the compound's crystals that we calculated, each turned and strained to fit, the nearest to its middle is monoclinic (P2₁/c), with the atoms a root-mean-square 0.02 Å off, and the next is non-polar orthorhombic (Pbcn), at 0.43 Å.", "energies": {"about": "The film's energy over that of its crystal and the gases, for the area of its two faces, so it's their mean. The cell takes up 4 HF and gives off 2 H2O, as free molecules at 0 K.", "excess_energy_J_per_m2": {"r²SCAN+rVV10": 0.052, "r²SCAN": -0.203, "PBEsol": -0.129, "LDA": -0.054, "one-shot HSE06": -0.239, "HSE06": -0.244}, "the_compound's_usual_phase": "monoclinic (P2₁/c)", "the_film's_energy_over_that_phase's_crystal_and_the_gases_meV_per_cation": {"r²SCAN+rVV10": 58.9, "r²SCAN": 6.4, "PBEsol": 24.8, "LDA": 33.9, "one-shot HSE06": 6.6, "HSE06": 6.1}, "its_own_crystal's_part_of_that_meV_per_cation": {"r²SCAN+rVV10": 44.8, "r²SCAN": 61.7, "PBEsol": 60.0, "LDA": 48.6, "one-shot HSE06": 71.9, "HSE06": 72.4}, "coverage": "3.82 × (O replaced by 2 F) per nm²", "energy_of_the_change_from_the_bare_film_eV": {"for": "each (O replaced by 2 F)", "r²SCAN+rVV10": -3.007, "r²SCAN": -2.899, "PBEsol": -2.66, "LDA": -3.05, "one-shot HSE06": -2.653, "HSE06": -2.649, "methods_agree_on_the_sign": "yes"}}, "r²SCAN+rVV10_stress": {"about": "The film's stress beyond its crystal's, as the mean of its two faces. It's positive where a face would shrink, and x is along the cell's first axis.", "excess_stress_N_per_m": {"xx": -1.22, "yy": 1.7, "xy": 1.1}}, "r²SCAN+rVV10_polarisation": {"the_crystal's_bound_charge_by_formal_charges": "0.91 e on each face of the cell (56 μC/cm²), positive on the bottom"}, "levels_eV": {"the_top's_vacuum_over_the_bottom's": {"r²SCAN+rVV10": 0.49, "r²SCAN": 0.49, "PBEsol": 0.46, "LDA": 0.45, "HSE06": 0.51}, "about_the_edges": "Against the vacuum beside each face. The film's own edges are its last filled and first empty levels, wherever in the film they lie.", "the_film's_own_edges": {"r²SCAN+rVV10": {"top": {"ionisation_energy": 8.07, "electron_affinity": 3.53}, "bottom": {"ionisation_energy": 7.58, "electron_affinity": 3.04}, "gap": 4.54}, "one-shot HSE06": {"top": {"ionisation_energy": 8.83, "electron_affinity": 3.06}, "bottom": {"ionisation_energy": 8.33, "electron_affinity": 2.57}, "gap": 5.77}, "HSE06": {"top": {"ionisation_energy": 8.84, "electron_affinity": 3.19}, "bottom": {"ionisation_energy": 8.33, "electron_affinity": 2.68}, "gap": 5.65}}}, "r²SCAN+rVV10_structure": {"about": "Coordinations are Hoppe's effective ones, with their weighted bond lengths. An anion's charge is Bader's, with its hydrogens'. A face's anions are those down to 1.2 Å under its outer layer of cations.", "space_group_within_0.05_A": "P1", "its_cut_leaves_two_like_faces": false, "the_crystal": {"coordination": 6.8, "bond_A": 2.131, "bader_charge_e": 2.66, "anions": ["4 O on 3 cations at 2.10 Å, -1.32 e", "4 O on 4 cations at 2.17 Å, -1.34 e"]}, "layers_of_cations_from_the_top": {"coordination": [6.1, 6.7, 6.7, 6.7, 6.7, 6.0], "bond_A": [2.081, 2.122, 2.124, 2.124, 2.124, 2.078], "bader_charge_e": [2.66, 2.65, 2.65, 2.65, 2.65, 2.68]}, "spacings_between_them_A": [2.625, 2.604, 2.6, 2.597, 2.576], "their_changes_from_the_crystal's_percent": [4.2, 3.4, 3.2, 3.1, 2.2], "each_face's_anions_and_any_foreign_ones_inside": {"top": ["2 F on 2 cations at 2.12 Å, -0.75 e", "1 O on 2 cations at 1.95 Å, -1.18 e", "1 O on 3 cations at 2.09 Å, -1.31 e"], "bottom": ["2 F on 2 cations at 2.13 Å, -0.75 e", "1 O on 2 cations at 1.96 Å, -1.23 e", "1 O on 3 cations at 2.09 Å, -1.30 e"]}, "cell_A": [[5.015, 0.0, 0.0], [0.0, 5.225, 0.0], [0.0, 0.0, 29.6]], "fractional_positions": {"F": "0.1908 0.7670 0.7629; 0.6705 0.8291 0.7389; 0.7536 0.7141 0.2427; 0.8259 0.2316 0.2371", "O": "0.2563 0.2757 0.7568; 0.7516 0.3330 0.7057; 0.1145 0.7630 0.6793; 0.2126 0.2470 0.6710; 0.5663 0.6700 0.6499; 0.6792 0.1645 0.6162; 0.0269 0.7415 0.5917; 0.1310 0.2614 0.5843; 0.4795 0.8414 0.5597; 0.6003 0.3439 0.5286; 0.9465 0.7610 0.5037; 0.0511 0.2412 0.4967; 0.3954 0.6566 0.4712; 0.5215 0.1556 0.4413; 0.8661 0.7416 0.4160; 0.9717 0.2623 0.4091; 0.3132 0.8476 0.3831; 0.4437 0.3473 0.3532; 0.7903 0.7605 0.3287; 0.8894 0.2388 0.3222; 0.2412 0.6534 0.2941; 0.3524 0.1458 0.2678", "Hf": "0.0112 0.0548 0.7251; 0.4089 0.5350 0.7164; 0.8998 0.4626 0.6396; 0.3380 0.9571 0.6245; 0.8248 0.0450 0.5513; 0.2538 0.5424 0.5369; 0.7429 0.4590 0.4634; 0.1733 0.9592 0.4491; 0.6622 0.0412 0.3760; 0.0947 0.5433 0.3610; 0.5720 0.4371 0.2862; 0.0152 0.9649 0.2768"}}, "notes_on_the_results": {"doubts": ["This film has left the phase that it was cut from, so its values are those of the lowest form that was found, and its energy for each area isn't that phase's surface energy. ", "The bare film leaves this phase, so the energy of the change from it includes that, and is only rough. "]}, "run_times": ["a crystal's r²SCAN+rVV10 relaxation in VASP, with steps from PET-MAD, 6 runs (12 atoms): 264 to 519 s each on 8 vCPUs (AMD EPYC).", "a search of the faces with the learned potential PET-MAD, 5 runs (36 to 38 atoms): 217 to 597 s each on 16 vCPUs (AMD EPYC, Intel Xeon).", "a film's r²SCAN+rVV10 relaxation in VASP, with steps from PET-MAD, 20 runs (36 to 38 atoms): 452 to 2,450 s each on 16 vCPUs (AMD EPYC, Intel Xeon).", "relaxations with the learned potential PET-MAD, 3 runs (36 to 38 atoms): 33 to 85 s each on 8 vCPUs (AMD EPYC, Intel Xeon).", "a film's single points in VASP, in r²SCAN+rVV10, r²SCAN, PBEsol and the LDA, with Bader's charges by critic2, 2 runs (36 to 38 atoms): 592 to 657 s each on 16 vCPUs (AMD EPYC).", "a film's one-shot HSE06 single point in VASP, after one in r²SCAN+rVV10, 2 runs (36 to 38 atoms): 302 to 356 s each on 16 vCPUs (AMD EPYC).", "a film's HSE06 single point in VASP, after one in r²SCAN+rVV10, 2 runs (36 to 38 atoms): 1,267 to 1,732 s each on 32 vCPUs (AMD EPYC, Intel Xeon).", "a crystal's single points in VASP, in r²SCAN+rVV10, r²SCAN, PBEsol and the LDA, with Bader's charges by critic2, 2 runs (12 atoms): 144 to 257 s each on 8 vCPUs (AMD EPYC).", "a crystal's one-shot HSE06 single point in VASP, after one in r²SCAN+rVV10, 3 runs (12 atoms): 109 to 135 s each on 8 vCPUs (AMD EPYC).", "a crystal's HSE06 single point in VASP, after one in r²SCAN+rVV10 (12 atoms): 427 s on 16 vCPUs (AMD EPYC).", "a crystal's HSE06 single point in VASP, after one in r²SCAN+rVV10, 2 runs (12 atoms): 583 to 599 s each on 32 vCPUs (AMD EPYC).", "a crystal's r²SCAN+rVV10 relaxation in VASP, with steps from PET-MAD, 3 runs (12 to 24 atoms): 415 to 482 s each on 16 vCPUs (AMD EPYC).", "a crystal's single points in VASP, in r²SCAN+rVV10, r²SCAN, PBEsol and the LDA, with Bader's charges by critic2 (12 atoms): 176 s on 16 vCPUs (AMD EPYC).", "a film's relaxation in VASP, with steps from PET-MAD, with no result: 3,354 s on 16 vCPUs (Intel Xeon).", "a molecule's r²SCAN+rVV10 relaxation in VASP, and its single points in the other functionals, 2 runs (2 to 3 atoms): 457 to 496 s each on 16 vCPUs (AMD EPYC)."]}